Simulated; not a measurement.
{"formula": "Ca2AuSi3", "space_group": "Fmmm", "property": "Bader charges", "method": {"name": "r²SCAN, with Bader's analysis of the density", "program": "our DFT code", "known_error": "In our tests on over 100 crystals, our DFT code's and VASP's mean charges of an element differed by 0.01 e in the median, and by about 0.3 e at most, in perchlorates, where our DFT code's match a calculation with all the electrons."}, "notes": ["A Bader charge is not an oxidation state: in a salt it's usually smaller, and in an alloy it also counts how the atoms share the space.", "Our own script averages the atoms' charges, and gives any maximum of the density on a bond between two like atoms of a non-metal or metalloid to those atoms.", "Electrons between the atoms, as in an electride, count as an atom's unless the density has a maximum there.", "The values leave out spin–orbit coupling."], "structure": {"cell": {"a": 8.216, "b": 8.71, "c": 14.238}, "sites": [["Ca", "8f", 0.25, 0.25, 0.25], ["Ca", "8h", 0, 0.2488, 0], ["Au", "8i", 0, 0, 0.3335], ["Si", "8i", 0, 0, 0.1635], ["Si", "16n", 0.2457, 0, 0.0816]], "relaxed_in": "r²SCAN", "starting_structure": "a calculated one from the Open Quantum Materials Database"}, "values": {"mean_charges_e": {"Ca": 1.43, "Au": -1.5, "Si": -0.45}, "mean_basin_volumes_Å3": {"Ca": 14.0, "Au": 30.1, "Si": 23.1}}, "ground_state": {"method": "r²SCAN", "program": "our DFT code", "energy_above_hull_meV_per_atom": 0, "magnetic_order": "none"}, "run_times": {"this_property": ["Our DFT code, r²SCAN single point with Bader charges (12 atoms, 360 k-points): 11 s on 16 vCPUs (AMD EPYC)."]}}